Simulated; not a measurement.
{"formula": "C14H10CdN6O6", "space_group": "C2/c", "property": "orbital make-up of the electronic states", "method": {"name": "r²SCAN+rVV10, with Löwdin's projections of the states", "program": "our DFT code", "known_error": "In our tests on 61 crystals, our DFT code and VASP agreed within 0.05 eV on a centre and 1 point on a share nine times in ten, but another choice of orbitals often changes a share by 10 to 60% of itself, and typically moves a centre by 0.1 eV, or by 0.3 for an early metal's d and 0.7 for a metal's p."}, "notes": ["Our DFT code projects the states on free atoms' orbitals, made orthogonal by Löwdin's method, and our own script averages over energy, so counts and shares are approximate.", "A shell's centre is the mean energy of the middle 80% of its filled states, over all its element's atoms, and its marks are the means around their 10% and 90% points. Its count includes its share of the bonds, so a formally empty shell has one too.", "What a shell has below the lowest energy that is counted, as in the 2s bands of N, O and F, is left out, so its count can be short.", "In our tests against measurement (in arXiv:1505.05245 and arXiv:2007.11150), r²SCAN put the d states of Zn and Cd 1.6 to 3.2 eV too high.", "Energies are from the valence-band top, and states are counted down to −12 eV, or −17 for Cd 4d. A shell may have gaps between its marks, so its centre is a mean and needn't be a level. Weight in a distant band can pull a mark far out, and the centre too.", "The shares of the highest filled and the lowest empty state are means over any states that are degenerate with them. Those within 0.3 eV can differ, since a flatter band nearby can outweigh that state.", "The rest of the states lies in shells that aren't named, such as most elements' outer s, or in no orbital, as between the atoms. Most metals' empty p shells aren't projected on, so their neighbours' counts and shares take in part of that weight.", "The remaining notes are on the crystal's structure and ground state.", "The gap in r²SCAN+rVV10 is typically 20 to 30% too narrow, by our tests."], "values": {"filled_shells": {"Cd 4d": {"electrons_per_atom": 10.0, "centre_eV": -6.23, "lower_mark_eV": -7.1, "upper_mark_eV": -4.9}, "C 2p": {"electrons_per_atom": 2.6, "centre_eV": -5.09, "lower_mark_eV": -9.5, "upper_mark_eV": -1.4}, "O 2p": {"electrons_per_atom": 4.5, "centre_eV": -3.01, "lower_mark_eV": -8.2, "upper_mark_eV": -0.3}, "N 2p": {"electrons_per_atom": 2.9, "centre_eV": -5.06, "lower_mark_eV": -9.0, "upper_mark_eV": -1.3}, "H 1s": {"electrons_per_atom": 0.7, "centre_eV": -5.98, "lower_mark_eV": -9.9, "upper_mark_eV": -3.3}}, "shares_within_0.3_eV_of_the_valence_band_top_percent": {"O 2p": 92, "C 2p": 3, "N 2p": 2, "Cd 4d": 1, "the rest": 1}, "shares_within_0.3_eV_of_the_conduction_band_bottom_percent": {"C 2p": 58, "N 2p": 38, "O 2p": 1, "the rest": 3}, "shares_of_the_highest_filled_state_percent": {"O 2p": 87, "C 2p": 8, "N 2p": 2, "Cd 4d": 1, "the rest": 1}, "shares_of_the_lowest_empty_state_percent": {"C 2p": 61, "N 2p": 34, "O 2p": 1, "the rest": 4}}, "structure": {"cell": {"a": 11.602, "b": 11.758, "c": 11.922, "beta": 102.63}, "sites": [["Cd", "4e", 0, 0.1839, 0.25], ["C", "8f", 0.0173, 0.3294, 0.4833], ["C", "8f", 0.0187, 0.3781, 0.9232], ["C", "8f", 0.1392, 0.29, 0.4914], ["C", "8f", 0.1346, 0.4141, 0.9362], ["C", "8f", 0.1699, 0.3502, 0.1306], ["C", "8f", 0.2122, 0.4004, 0.0421], ["C", "8f", 0.23, 0.3126, 0.5866], ["O", "8f", 0.0181, 0.0066, 0.3734], ["O", "8f", 0.1386, 0.0919, 0.6182], ["O", "8f", 0.1557, 0.0757, 0.1964], ["N", "8f", 0.0583, 0.3153, 0.1184], ["N", "8f", 0.0918, 0.0054, 0.6458], ["N", "8f", 0.1621, 0.2278, 0.405], ["H", "8f", 0.043, 0.3871, 0.6587], ["H", "8f", 0.166, 0.4522, 0.8657], ["H", "8f", 0.217, 0.3646, 0.6576], ["H", "8f", 0.1964, 0.0726, 0.9439], ["H", "8f", 0.2273, 0.3382, 0.2148]], "relaxed_in": "r²SCAN+rVV10", "starting_structure": "a measured one from the Crystallography Open Database"}, "ground_state": {"method": "r²SCAN+rVV10", "program": "our DFT code", "energy_above_hull_meV_per_atom": 427, "magnetic_order": "none"}, "run_times": {"this_property": ["Our DFT code, r²SCAN+rVV10 single point with density of states (74 atoms, 3×3×3 k-mesh, 245-point k-mesh for the density of states): 5.0 min on 16 vCPUs (AMD EPYC)."]}}